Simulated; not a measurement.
{"formula": "Bi2OS2", "space_group": "P4/nmm", "property": "point defect", "of": {"defect": "Ho on Bi's site", "site": ["Bi", "2c", 0.25, 0.25, 0.0898]}, "method": {"name": "HSE06 supercell at one k-point, with the atoms held where r²SCAN+rVV10 left them after a search in PBEsol, and corrected for its size, with the 4f electrons of Ho held in the core, as many as Ho³⁺ has", "program": "VASP 6.6.1, with our DFT code for the band gap and the permittivities, and pydefect 0.10.1 for the correction", "known_error": "This sort of defect wasn't checked systematically, but donors' levels deeper than 0.1 eV were 0.3 eV from measured ones on average, and anion vacancies' 0.5 eV; any level at which the 4f shell of Ho gains or loses an electron is missing, and so is any charge that needs one."}, "notes": ["Charges from +2 to −2 were calculated, in a supercell of 80 atoms whose images lie 11.2 Å apart. There, at one mean-value k-point, away from Γ, VASP relaxed 14 defect structures with PBEsol, and then, with r²SCAN+rVV10, the best at each charge that the defect held. A relaxation stops, often at its first step in the second functional, once it is predicted to gain under 4 meV more in the first or 8 meV in the second, and that gain is counted. One that runs out of steps may have up to 50 meV left. The size correction (after Kumagai and Oba) uses a static permittivity of 27 to over 200 by axis. Of two sites it is on the one that is lowest at a charge of 0, by 1.19 eV in PBEsol. Its other charges were started only there, and on another site its levels may differ.", "The 4f electrons of Ho are held in the core, so any band edge, level or trapping that they would bring is left out.", "An electron that might trap itself beside it wasn't sought. Only the nearest neighbours are listed, so longer bonds may be left out.", "The remaining notes are on the crystal's structure and ground state.", "The ground state's two gaps alone don't show whether spin–orbit coupling has inverted the bands.", "Without spin–orbit coupling, the gap in r²SCAN+rVV10 of a compound of Pb, Bi or Po can be far wider than the real one, as it is in PbTe and Bi₂Te₃.", "With spin–orbit coupling a gap in r²SCAN+rVV10 is usually too narrow, unless the bands are inverted, so it needn't be nearer the real one than the gap without."], "values": {"host_band_gap_eV": 1.28, "stable_charges": [0], "transition_levels": []}, "structure": {"origin_choice": 2, "cell": {"a": 3.948, "c": 13.913}, "sites": [["Bi", "2c", 0.25, 0.25, 0.0898], ["Bi", "2c", 0.25, 0.25, 0.6331], ["O", "2a", 0.75, 0.25, 0], ["S", "2c", 0.25, 0.25, 0.3924], ["S", "2c", 0.25, 0.25, 0.8129]], "relaxed_in": "r²SCAN+rVV10", "starting_structure": "a calculated one from the Materials Project"}, "ground_state": {"method": "r²SCAN+rVV10", "program": "our DFT code", "energy_above_hull_meV_per_atom": 0, "magnetic_order": "none"}, "notes_on_the_results": {"notes": ["VASP then ran HSE06 on one of the defect's structures and on the perfect cell, with the atoms held. Those are the states that were stable in r²SCAN or might become so, and the hybrid hasn't tested any other charge. The valence-band top is the perfect cell's highest level, moved by r²SCAN's step from its k-point to the true top, and the gap of 1.3 eV is HSE06's by our DFT code. These values leave out spin–orbit coupling, which narrows the ground state's gap by 0.59 eV.", "The defect is neutral at every Fermi level, with no level found in the gap. No positive state was found to be stable in the gap. No negative state was found to be stable in the gap.", "Counting from the valence-band top, the study from r²SCAN+rVV10's energies, in the same gap, has no level in the gap.", "At a charge of 0, it has 4 O at 2.26 Å and 4 S at 3.04 Å, where Bi had 4 O at 2.34 Å and 4 S at 3.10 Å."]}, "run_times": {"this_property": ["Our DFT code, r²SCAN single point, 2 runs (10 atoms): 5 s (50 k-points) and 6 s (196 k-points) on 4 vCPUs.", "Our DFT code, r²SCAN single point with band energies, 7 runs (10 atoms): from 5 s (50 k-points, bands at 7 k-points) to 9 s (50 k-points, bands at 10 k-points) on 4 vCPUs, summing to 52 s.", "Our DFT code, HSE06 single point with band energies (10 atoms, 98 k-points, bands at 2 k-points): 31 s on 16 vCPUs (AMD EPYC).", "Our DFT code, r²SCAN DFPT Γ-point phonons, permittivity and Born charges with their ground state (10 atoms, 128 k-points, 672-point k-mesh for the field's response in a reduced basis): 4.5 min on 16 vCPUs (AMD EPYC).", "Our DFT code, r²SCAN DFPT Γ-point phonons with their ground state (10 atoms, 400 k-points): 4.0 min on 16 vCPUs (AMD EPYC).", "pydefect, finite-size charge corrections, 15 runs: 2 to 5 s each on 4 vCPUs, summing to 52 s.", "Its runs, timed or not, include those on the perfect crystal, and the semilocal search for the defect's structures."]}}